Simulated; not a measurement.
{"material": "amorphous SiO₂/largely crystalline HfO₂ with an oxide layer of 50% P and 50% U", "family": "dipole layers between amorphous silica and largely crystalline hafnia", "design": {"dopant": "U", "codopant": "P", "share": 50}, "added_cations_1e14_per_cm2": {"P": 3.63, "U": 3.63}, "method": "Learned potentials made this structure. NEP89 quenched the two films, and PET-MAD relaxed them, and then, with every mass set to 25 u, melted the middle of the stack at 5000 K, held it at 3200 K for 4.5 ps, cooled it to 1400 K in 9 ps and then to 100 K, and relaxed it. r²SCAN at 500 eV (PAW, Γ point, dipole correction) then relaxed it for up to 12 steps, towards 0.12 eV/Å. Atoms tagged 0 stayed where the potentials put them, and those tagged 2 moved as one body. The undoped stacks' and crystalline oxides' values were calculated beforehand in the DFT code, with the same PAW files. A threshold shift is the vacuum step of a blank, which is the same stack with a layer of HfO₂, less this stack's. In trials with P alone, no chain of bonds joined the silica to the hafnia in 3 of 16 cells. The shift of such a cell is that of two separate faces with the oxide between them, and not of a bonded gate stack.", "check_against_measurements": "This method missed its check: for six elements, differences between mean shifts were 0.32 V off, where 0.25 was allowed and predicting no change gives 0.44. That supports a large change's direction, and not its size. The other quantities are unchecked. No measured shift was compared for P. No measured shift was compared for U.", "limits": "There is no silicon channel, gate metal or fixed charge, and the layer was put at the interface by hand. The potentials have no explicit long-range electrostatics. PET-MAD's energies favour large dipoles more than r²SCAN's do, so it probably exaggerates differences between layers. The slab's free faces can set its gap. The melt's height is fixed by an assumed volume for each oxide, which the added thickness mostly repeats.", "note": "This is one small glass. Its step scatters from glass to glass by 0.6 to 1.2 V, depending on the layer, so only the mean of many is a prediction. A state's shares are as the DFT code divides it among the atoms, and another division would give other shares.", "zero_of_the_shifts": "The blank only adds HfO₂ to HfO₂, which should shift nothing, yet its vacuum step lies 0.26 ± 0.05 V from that of the stack with no layer, for an unknown cause. So the zero of these shifts is unsure by about that much, and those from the blank were mostly more negative than the measured ones.", "threshold_shift_of_all_cells_V": {"mean": -0.467, "standard_error": 0.073, "cells": 119, "mean_from_the_stack_with_no_layer": -0.19}, "r2SCAN": {"vacuum_step_hafnia_less_silica_eV": -1.247, "slab_gap_eV": 1.962, "highest_filled_state_shares": {"Si": 0.0, "O": 0.82, "Hf": 0.01, "U": 0.16, "P": 0.01}, "lowest_empty_state_shares": {"Si": 0.0, "O": 0.1, "Hf": 0.0, "U": 0.9, "P": 0.0}, "threshold_shift_V": -0.594, "largest_force_left_eV_per_angstrom": 0.6, "dopants": {"P": {"effective_coordination_number": 3.91, "oxygen_bond_angstrom": 1.543, "share_of_its_oxygens_on_Si": 0.19, "share_of_its_oxygens_on_Hf": 0.69}, "U": {"effective_coordination_number": 3.62, "oxygen_bond_angstrom": 1.944, "share_of_its_oxygens_on_Si": 0.19, "share_of_its_oxygens_on_Hf": 0.56}}, "Si_O_Si_bridges": 45, "oxygens_on_one_Si": 6, "O_O_bonds": 0}, "structure_from_the_learned_potentials": {"cell_angstrom": [10.5, 10.5, 31.0], "elements": "Si O O O O Si Si O O O Si O Si O O Si Si O Si Si O O O O O O O Si O O Si O O O O O O O Si O Si Si O O Si O Si O O O O Si O O O O Si O O O Si O O Si O O Si O O Si Si Si O O O O Hf O O Hf Hf O O O O O Hf O O O O O Hf O O O Hf O O O O O O Hf O O Hf Hf Hf O O O O O Hf O O Hf Hf Hf O O Hf O O Hf O O O O Hf Hf O O Hf O Hf O Hf Hf O Hf Hf O O U O O P U O O O O P O U O O P O O O O O O P O O O O O U O", "tags": "111110100100100011010101010011010011110010011010100100100001111001011011112111211211121112121122212211112122121221111112222221212122112222122222111111111111111111111111111111", "positions_angstrom": [[9.23, 3.717, 12.598], [5.761, 4.64, 12.988], [2.767, 0.695, 12.34], [6.717, 6.532, 11.636], [0.179, 4.469, 12.538], [1.683, 9.349, 6.124], [9.157, 6.913, 9.745], [3.358, 4.165, 8.72], [4.925, 0.256, 5.882], [8.324, 8.154, 10.298], [9.61, 0.079, 6.308], [5.833, 0.377, 8.348], [2.788, 2.141, 11.575], [0.012, 7.313, 9.0], [5.95, 8.423, 5.552], [5.747, 9.278, 8.618], [8.29, 1.892, 10.206], [3.443, 3.406, 12.357], [7.364, 8.308, 6.396], [6.726, 0.24, 12.08], [2.105, 6.207, 7.968], [1.44, 6.869, 11.928], [8.967, 1.576, 6.13], [9.509, 2.53, 13.675], [4.511, 8.769, 7.673], [5.748, 8.692, 10.134], [7.072, 8.589, 7.98], [4.584, 9.181, 6.079], [9.533, 0.922, 10.373], [1.17, 2.224, 11.342], [1.116, 0.447, 8.429], [5.163, 0.251, 12.392], [8.209, 4.13, 6.821], [3.106, 8.949, 5.401], [9.18, 10.459, 14.922], [3.694, 6.079, 12.835], [6.98, 1.039, 10.686], [4.477, 8.253, 18.128], [8.014, 2.541, 7.052], [8.266, 6.064, 8.721], [6.932, 8.075, 11.094], [0.682, 6.831, 7.596], [0.907, 7.991, 6.518], [10.4, 0.253, 12.625], [3.77, 9.977, 12.687], [1.533, 2.036, 8.414], [9.26, 0.907, 13.624], [8.243, 2.182, 8.624], [1.422, 4.953, 10.204], [2.145, 10.183, 7.436], [6.48, 2.259, 6.645], [0.418, 0.778, 11.162], [10.131, 0.107, 7.866], [10.202, 5.732, 6.94], [7.702, 0.941, 13.122], [7.892, 6.78, 6.227], [8.597, 5.654, 7.171], [3.987, 2.076, 7.454], [8.492, 9.428, 5.989], [9.596, 6.04, 11.004], [4.123, 4.58, 13.284], [3.504, 6.512, 10.24], [8.591, 3.168, 11.186], [5.31, 1.259, 7.086], [0.48, 10.253, 5.43], [3.512, 2.014, 10.122], [3.064, 2.584, 8.652], [1.244, 10.436, 10.0], [3.487, 8.61, 11.845], [2.675, 5.5, 9.287], [3.051, 7.059, 11.73], [0.579, 5.581, 11.441], [6.038, 0.634, 19.72], [0.612, 7.278, 18.256], [1.945, 9.288, 23.785], [0.554, 7.871, 21.262], [9.003, 6.933, 18.104], [1.634, 4.461, 20.361], [8.943, 9.288, 23.784], [6.511, 1.475, 17.824], [1.868, 6.268, 21.456], [3.695, 8.962, 25.598], [4.418, 2.904, 20.913], [8.935, 5.78, 19.982], [10.481, 0.182, 21.61], [1.94, 1.315, 23.584], [9.118, 7.02, 21.531], [8.585, 1.427, 17.177], [3.724, 5.414, 21.856], [5.444, 4.036, 23.784], [3.06, 2.732, 18.546], [8.945, 4.04, 23.787], [5.512, 6.774, 21.507], [4.239, 4.764, 17.854], [3.694, 1.269, 25.538], [0.193, 6.521, 25.548], [3.696, 10.401, 24.067], [5.721, 8.336, 15.964], [7.194, 6.52, 25.543], [1.945, 4.04, 23.782], [3.425, 7.92, 21.797], [7.344, 0.108, 21.852], [7.246, 7.911, 21.44], [7.151, 9.344, 19.818], [0.197, 3.71, 25.597], [7.123, 2.713, 21.666], [5.444, 7.816, 25.174], [0.193, 10.403, 24.068], [7.404, 4.253, 20.333], [7.193, 3.71, 25.599], [0.05, 2.3, 18.424], [0.193, 8.964, 25.597], [8.942, 1.316, 23.587], [5.122, 8.723, 20.432], [3.632, 4.293, 19.802], [7.139, 5.465, 22.0], [9.296, 3.282, 20.554], [5.533, 1.46, 21.449], [0.459, 9.509, 20.077], [8.943, 7.816, 25.174], [8.945, 6.567, 23.59], [3.695, 6.52, 25.546], [5.443, 2.564, 25.173], [5.442, 1.315, 23.587], [0.194, 1.27, 25.54], [8.845, 1.532, 21.513], [7.192, 8.961, 25.598], [7.101, 7.505, 18.694], [5.442, 6.563, 23.59], [4.582, 0.534, 17.698], [8.944, 2.565, 25.173], [1.943, 7.817, 25.178], [2.25, 9.583, 16.693], [7.192, 9.899, 17.82], [0.194, 5.155, 24.075], [5.445, 9.286, 23.782], [3.695, 5.154, 24.072], [7.195, 1.269, 25.544], [10.489, 4.178, 19.105], [7.195, 5.152, 24.072], [1.943, 6.567, 23.593], [1.944, 2.565, 25.17], [7.195, 10.403, 24.07], [3.694, 3.711, 25.598], [2.568, 9.478, 20.003], [5.326, 6.786, 17.536], [0.002, 10.355, 18.182], [5.554, 5.516, 19.936], [1.92, 6.441, 17.989], [3.928, 10.04, 16.205], [9.15, 8.529, 19.811], [8.685, 7.939, 16.321], [8.159, 4.876, 13.067], [8.764, 0.792, 19.571], [9.61, 1.096, 18.247], [1.49, 4.956, 17.776], [7.492, 9.349, 15.704], [7.101, 9.149, 12.279], [3.007, 1.641, 15.699], [6.872, 5.749, 13.048], [9.348, 5.071, 17.716], [3.821, 4.306, 14.823], [0.076, 5.545, 22.055], [3.642, 9.514, 14.218], [5.512, 2.656, 16.552], [2.683, 6.505, 19.391], [3.718, 9.173, 20.956], [6.85, 6.738, 14.126], [3.964, 10.437, 21.828], [6.828, 3.108, 18.889], [6.194, 0.246, 15.488], [2.821, 6.848, 16.866], [3.566, 3.224, 16.679], [6.485, 5.636, 16.831]]}, "structure_after_r2SCAN": {"cell_angstrom": [10.5, 10.5, 31.0], "elements": "Si O O O O Si Si O O O Si O Si O O Si Si O Si Si O O O O O O O Si O O Si O O O O O O O Si O Si Si O O Si O Si O O O O Si O O O O Si O O O Si O O Si O O Si O O Si Si Si O O O O Hf O O Hf Hf O O O O O Hf O O O O O Hf O O O Hf O O O O O O Hf O O Hf Hf Hf O O O O O Hf O O Hf Hf Hf O O Hf O O Hf O O O O Hf Hf O O Hf O Hf O Hf Hf O Hf Hf O O U O O P U O O O O P O U O O P O O O O O O P O O O O O U O", "tags": "111110100100100011010101010011010011110010011010100100100001111001011011112111211211121112121122212211112122121221111112222221212122112222122222111111111111111111111111111111", "positions_angstrom": [[9.235, 3.82, 12.524], [5.8, 4.492, 12.768], [2.888, 0.584, 12.297], [6.715, 6.521, 11.629], [0.201, 4.534, 12.532], [1.683, 9.349, 6.124], [9.152, 6.928, 9.74], [3.358, 4.165, 8.72], [4.925, 0.256, 5.882], [8.298, 8.16, 10.268], [9.61, 0.079, 6.308], [5.833, 0.377, 8.348], [2.881, 2.047, 11.581], [0.012, 7.313, 9.0], [5.95, 8.423, 5.552], [5.747, 9.278, 8.618], [8.335, 1.955, 10.221], [3.515, 3.262, 12.434], [7.364, 8.308, 6.396], [6.858, 0.178, 12.24], [2.105, 6.207, 7.968], [1.487, 6.933, 11.942], [8.967, 1.576, 6.13], [9.471, 2.576, 13.523], [4.511, 8.769, 7.673], [5.726, 8.689, 10.127], [7.072, 8.589, 7.98], [4.584, 9.181, 6.079], [9.63, 1.056, 10.36], [1.275, 2.196, 11.38], [1.116, 0.447, 8.429], [5.304, 0.277, 12.597], [8.209, 4.13, 6.821], [3.106, 8.949, 5.401], [9.693, 10.827, 15.099], [3.68, 5.941, 12.789], [7.132, 1.069, 10.898], [4.672, 8.468, 18.283], [8.014, 2.541, 7.052], [8.266, 6.064, 8.721], [6.912, 8.06, 11.071], [0.682, 6.831, 7.596], [0.907, 7.991, 6.518], [10.489, 0.24, 12.6], [3.91, 9.966, 12.877], [1.533, 2.036, 8.414], [9.461, 0.958, 13.655], [8.243, 2.182, 8.624], [1.427, 4.985, 10.218], [2.145, 10.183, 7.436], [6.48, 2.259, 6.645], [0.486, 0.788, 11.148], [10.131, 0.107, 7.866], [10.202, 5.732, 6.94], [7.881, 0.621, 13.393], [7.892, 6.78, 6.227], [8.597, 5.654, 7.171], [3.987, 2.076, 7.454], [8.492, 9.428, 5.989], [9.62, 6.1, 11.018], [4.207, 4.49, 13.241], [3.497, 6.542, 10.242], [8.603, 3.312, 11.095], [5.31, 1.259, 7.086], [0.48, 10.253, 5.43], [3.561, 1.996, 10.101], [3.064, 2.584, 8.652], [1.268, 10.419, 9.986], [3.672, 8.535, 12.095], [2.675, 5.5, 9.287], [3.11, 7.05, 11.773], [0.61, 5.656, 11.45], [6.273, 1.075, 19.94], [0.735, 7.541, 18.621], [2.184, 9.674, 24.036], [0.785, 8.222, 21.558], [9.16, 7.177, 18.317], [1.966, 4.829, 20.628], [9.183, 9.674, 24.034], [6.794, 1.852, 18.041], [2.121, 6.636, 21.712], [3.935, 9.348, 25.849], [4.788, 3.394, 21.05], [9.103, 6.128, 20.208], [10.716, 0.542, 21.965], [2.18, 1.701, 23.834], [9.332, 7.37, 21.775], [8.986, 1.7, 17.455], [4.001, 5.829, 22.086], [5.684, 4.422, 24.035], [3.461, 3.148, 18.713], [9.184, 4.426, 24.038], [5.742, 7.156, 21.756], [4.55, 5.291, 17.903], [3.933, 1.655, 25.789], [0.433, 6.907, 25.799], [3.935, 10.786, 24.318], [6.01, 8.944, 16.186], [7.434, 6.906, 25.794], [2.185, 4.425, 24.033], [3.684, 8.324, 22.066], [7.57, 0.504, 22.075], [7.464, 8.306, 21.739], [7.402, 9.768, 20.176], [0.436, 4.096, 25.848], [7.366, 3.084, 21.925], [5.683, 8.201, 25.425], [0.433, 10.788, 24.319], [7.602, 4.606, 20.585], [7.432, 4.096, 25.85], [0.373, 2.687, 18.765], [0.433, 9.349, 25.848], [9.181, 1.702, 23.838], [5.339, 9.134, 20.626], [3.931, 4.772, 19.93], [7.371, 5.854, 22.245], [9.542, 3.674, 20.853], [5.751, 1.879, 21.68], [0.66, 9.875, 20.434], [9.183, 8.202, 25.425], [9.185, 6.953, 23.84], [3.935, 6.905, 25.797], [5.683, 2.95, 25.424], [5.681, 1.701, 23.838], [0.433, 1.655, 25.791], [9.103, 1.94, 21.791], [7.432, 9.347, 25.849], [7.298, 7.937, 19.033], [5.681, 6.949, 23.841], [4.994, 0.611, 17.713], [9.184, 2.95, 25.424], [2.183, 8.203, 25.428], [2.079, 9.931, 16.685], [7.531, 10.283, 18.161], [0.434, 5.54, 24.325], [5.685, 9.672, 24.032], [3.935, 5.539, 24.323], [7.434, 1.654, 25.795], [10.767, 4.564, 19.443], [7.434, 5.538, 24.323], [2.182, 6.953, 23.844], [2.184, 2.95, 25.42], [7.435, 10.788, 24.321], [3.934, 4.096, 25.848], [2.782, 9.864, 20.274], [5.836, 7.221, 17.651], [0.384, 10.735, 18.543], [5.822, 5.913, 20.141], [2.1, 6.829, 18.249], [3.85, 10.12, 16.556], [9.366, 8.897, 20.136], [9.014, 8.459, 16.661], [8.167, 4.948, 13.072], [9.099, 1.165, 19.877], [9.974, 1.461, 18.572], [1.84, 5.292, 18.089], [7.987, 9.98, 16.115], [7.111, 9.074, 12.28], [3.269, 1.889, 16.143], [6.798, 5.689, 13.008], [9.722, 5.365, 17.961], [4.027, 4.341, 14.82], [0.311, 5.893, 22.275], [3.773, 9.734, 14.454], [5.677, 3.059, 16.877], [2.912, 6.93, 19.629], [3.955, 9.564, 21.202], [6.518, 6.525, 14.171], [4.212, 10.836, 22.063], [7.231, 3.48, 19.066], [7.041, 1.033, 15.894], [2.803, 7.375, 17.056], [3.778, 3.635, 16.819], [7.34, 6.284, 17.161]]}, "run_times": ["melt and quench of 2 cells with the learned potential PET-MAD, 64 runs (174 atoms): 2,369 to 5,615 s each on 4 vCPUs (AMD EPYC, Intel Xeon).", "r²SCAN relaxation, 128 runs (174 atoms): 483 to 8,116 s each on 16 vCPUs (AMD EPYC, Intel Xeon).", "HSE06 single point, 4 runs (174 atoms): 619 to 844 s each on 16 vCPUs (AMD EPYC)."]}